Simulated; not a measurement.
{"formula": "TlAg2RhF6", "space_group": "R-3", "property": "effective masses", "method": {"name": "r²SCAN without spin–orbit coupling or phonons, as the bare bands' conductivity masses, averaged over each edge's carriers at 300 K", "program": "The DFT code and BoltzTraP2 26.3.1"}, "notes": ["A carrier's mass is the harmonic mean over directions.", "The distance to the next band is the least at one k-point, among the states within 0.1 eV of the edge.", "Spin–orbit coupling on its heavy atoms can change the masses markedly.", "Coordinates of k are in the reciprocal axes of the conventional cell.", "The remaining notes are on the crystal's structure and ground state.", "r²SCAN puts Cu's and Ag's filled d levels too high, so such a compound's gap is typically 1 to 2 eV too narrow, and can close."], "caution": "Some of these results are doubtful; see the notes after them.", "structure": {"cell": {"a": 6.314, "c": 13.582}, "sites": [["Tl", "3a", 0, 0, 0], ["Ag", "6c", 0, 0, 0.255], ["Rh", "3b", 0, 0, 0.5], ["F", "18f", 0.0089, 0.2648, 0.4185]], "relaxed_in": "r²SCAN", "starting_structure": "a calculated one from the Alexandria database"}, "values": {"electron_mass_mₑ": 0.85, "electron_masses_by_direction_mₑ": {"in the ab plane": 0.78, "along c": 1.0}, "electron_density_of_states_mass_mₑ": 1.9, "effective_density_of_conduction_states_at_300_K_per_cm3": 6.4e+19, "conduction_bottom_at": "zone-boundary point k = (0.5, 0, 0.5)", "distance_to_the_next_conduction_band_eV": 0.54, "hole_mass_mₑ": 3.0, "hole_masses_by_direction_mₑ": {"in the ab plane": 2.8, "along c": 3.7}, "hole_density_of_states_mass_mₑ": 6.3, "effective_density_of_valence_states_at_300_K_per_cm3": 4e+20, "valence_top_at": "zone-boundary point k = (0, 0.5, 1)", "distance_to_the_next_valence_band_eV": 0.16}, "ground_state": {"method": "r²SCAN", "program": "dft", "energy_above_hull_meV_per_atom": 30, "magnetic_order": "none"}, "notes_on_the_results": {"notes": ["The gap of these bands, 1.93 eV, is well under HSE06's with spin–orbit coupling, 3.42, but HSE06 can overstate the gaps of such compounds, so either may be the nearer."], "on_the_method": {"known_error": "We have no test on bands as narrow as its holes', whose masses depend strongly on the functional, and whose real carriers often hop as small polarons."}}, "run_times": {"this_property": ["r²SCAN single point with band energies (10 atoms, 4×4×4 k-mesh, bands at 60 k-points): 14 s on 4 vCPUs (Intel Xeon).", "r²SCAN single point with band energies, 4 runs (10 atoms, 4×4×4 k-mesh): from 5 s (bands at 320 k-points) to 17 s (bands at 286 k-points) on 16 vCPUs, summing to 40 s.", "BoltzTraP2, band interpolation and Boltzmann transport (10 atoms, 4 bands, 566 irreducible k-points): 7 s on 4 vCPUs (AMD EPYC).", "Together these used 12 vCPU-minutes."]}}